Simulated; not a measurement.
{"formula": "YCu3Zn2", "space_group": "Cmmm", "property": "relaxed structure and formation energy", "method": {"name": "r²SCAN", "program": "dft", "known_error": "On alloys and other crystals with few anions or none in our tests, it missed measured formation enthalpies by 0.05 eV per atom and volumes by 1.5% on average. Its competing phases and elements may have used one too. Put on one zero, their energies agreed within 0.13 meV per atom in nine of ten, but about one magnetic run in fifty ended in another state."}, "notes": ["A learned potential took the relaxation's first steps, and DFT finished it. No distortion of lower symmetry was looked for, except any that an order of spins or orbitals brings, so the crystal may be unstable against one.", "The hull is built from a list of measured and predicted phases of these elements, in the same method. Most of those were relaxed by a learned potential and then loosely by DFT, which in a few left the potential's cell as it was.", "In our tests the cohesive energies of 22 transition metals missed by 0.4 eV per atom on average, and a compound carries its elements' errors in proportion.", "The states at the Fermi level are averaged over about 0.1 eV.", "A label such as Cu1 counts that element's sites, in the structure's order.", "The formation energy is relative to hcp Y (ferromagnetic in r²SCAN, unlike the real metal; the moments lower that metal by about 40 meV per Y atom), fcc Cu and hcp Zn.", "Our list of phases has no other structure of this formula, so none was compared."], "structure": {"cell": {"a": 5.092, "b": 8.726, "c": 4.125}, "sites": [["Y", "2a", 0, 0, 0], ["Cu", "2c", 0.5, 0, 0.5], ["Cu", "4i", 0, 0.3369, 0], ["Zn", "4f", 0.25, 0.25, 0.5]], "relaxed_in": "r²SCAN", "before_relaxation": {"source": "a guess, made by putting other elements into another crystal's structure, and relaxing or resizing it with learned potentials", "space_group": "Cmmm", "cell": {"a": 5.144, "b": 8.679, "c": 4.106}, "sites": [["Y", "2a", 0, 0, 0], ["Cu", "2c", 0.5, 0, 0.5], ["Cu", "4i", 0, 0.3384, 0], ["Zn", "4f", 0.25, 0.25, 0.5]]}}, "values": {"formation_energy_eV_per_atom": -0.295, "energy_above_hull_meV_per_atom": 0, "cohesive_energy_eV_per_atom": 3.42, "band_gap_eV": 0.0, "states_at_fermi_level_per_eV_per_atom": 0.53, "unenhanced_sommerfeld_coefficient_mJ_per_K2_per_mol_of_atoms": 1.26, "density_g_per_cm3": 7.44, "volume_Å3_per_atom": 15.27, "magnetic_order": "none", "dimensions_of_bonding": 3, "is_polar": false, "nearest_neighbours_Å": {"Cu–Cu": 2.51, "Cu–Zn": 2.53, "Y–Cu": 2.92}, "neighbours": {"Y": "10 Cu (4 at 2.92, 2 at 2.94 and 4 at 3.28 Å) and 8 Zn at 3.26 Å", "Cu1": "4 Cu at 2.51 Å, 4 Zn at 2.53 Å and 4 Y at 3.28 Å [icosahedron]", "Cu2": "5 Cu (2 at 2.51, 1 at 2.85 and 2 at 2.96 Å), 4 Zn at 2.54 Å and 3 Y (2 at 2.92 and 1 at 2.94 Å)", "Zn": "6 Cu (2 at 2.53 and 4 at 2.54 Å), 2 Zn at 2.55 Å and 4 Y at 3.26 Å [icosahedron]"}, "lowest_mixture_of_other_formulas": [{"formula": "Y2Cu5Zn5", "space_group": "Pmmm", "share_of_atoms": 0.5, "formation_energy_eV_per_atom": -0.319, "structure_is_by_analogy": true}, {"formula": "Y2Cu7Zn3", "space_group": "P2/m", "share_of_atoms": 0.5, "formation_energy_eV_per_atom": -0.27, "structure_is_by_analogy": true}], "energy_above_that_mixture_meV_per_atom": -1}, "notes_on_the_results": {"notes": ["The relaxed crystal is itself among the listed phases, one built by analogy with a form of CeCu₃Al₂.", "No lower state came from starting with parallel or opposed spins."]}, "run_times": {"relaxation_and_ground_state": ["The learned potential PET-MAD, first guess at the structure, which DFT may not use (6 atoms): 17 s on 4 vCPUs (AMD EPYC).", "r²SCAN single point, 10 runs: from 9 s (6 atoms, 360 k-points, light settings) to 23 s (12 atoms, 180 k-points, spin-polarised, light settings) on 4 vCPUs (AMD EPYC), summing to 2.5 min.", "r²SCAN single point, 2 runs (12 atoms, 192 k-points, spin-polarised, light settings): 12 to 13 s each on 16 vCPUs (AMD EPYC).", "r²SCAN relaxation (6 atoms, 420 k-points, 5 steps): 19 s on 4 vCPUs (AMD EPYC).", "r²SCAN relaxation (6 atoms, 1,000 k-points, 4 steps): 11 s on 16 vCPUs (AMD EPYC).", "r²SCAN single point with band energies (6 atoms, 504 k-points, bands at 368 k-points): 12 s on 16 vCPUs (AMD EPYC).", "Together these used 25 vCPU-minutes."]}}